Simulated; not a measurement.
{"formula": "C17H12Cl2N2O2Pb", "space_group": "P-1", "property": "orbital make-up of the electronic states", "method": {"name": "r²SCAN+rVV10, with Löwdin's projections of the states", "program": "our DFT code", "known_error": "In our tests on 61 crystals, our DFT code and VASP agreed within 0.05 eV on a centre and 1 point on a share nine times in ten, but another choice of orbitals often changes a share by 10 to 60% of itself, and typically moves a centre by 0.1 eV, or by 0.3 for an early metal's d and 0.7 for a metal's p."}, "notes": ["Our DFT code projects the states on free atoms' orbitals, made orthogonal by Löwdin's method, and our own script averages over energy, so counts and shares are approximate.", "A shell's centre is the mean energy of the middle 80% of its filled states, over all its element's atoms, and its marks are the means around their 10% and 90% points. Its count includes its share of the bonds, so a formally empty shell has one too.", "Energies are from the valence-band top, and states are counted down to −12 eV, or −17 for Pb 6s. A shell may have gaps between its marks, so its centre is a mean and needn't be a level. Weight in a distant band can pull a mark far out, and the centre too.", "The shares of the highest filled and the lowest empty state are means over any states that are degenerate with them. Those within 0.3 eV can differ, since a flatter band nearby can outweigh that state.", "The rest of the states lies in shells that aren't named, such as most elements' outer s, or in no orbital, as between the atoms.", "These states are calculated without spin–orbit coupling, which would split Pb 6p.", "The remaining notes are on the crystal's structure and ground state.", "The gap in r²SCAN+rVV10 is typically 20 to 30% too narrow, by our tests."], "caution": "Some of these results are doubtful; see the notes after them.", "values": {"filled_shells": {"N 2p": {"electrons_per_atom": 3.6, "centre_eV": -4.52, "lower_mark_eV": -10.0, "upper_mark_eV": -1.6}, "H 1s": {"electrons_per_atom": 0.7, "centre_eV": -6.01, "lower_mark_eV": -10.2, "upper_mark_eV": -3.3}, "Pb 6s": {"electrons_per_atom": 1.9, "centre_eV": -5.36, "lower_mark_eV": -8.1, "upper_mark_eV": -0.3}, "Pb 6p": {"electrons_per_atom": 1.0, "centre_eV": -2.6, "lower_mark_eV": -6.2, "upper_mark_eV": -1.1}, "C 2p": {"electrons_per_atom": 2.8, "centre_eV": -5.07, "lower_mark_eV": -9.8, "upper_mark_eV": -1.3}, "O 2p": {"electrons_per_atom": 4.7, "centre_eV": -3.0, "lower_mark_eV": -6.9, "upper_mark_eV": -0.5}, "Cl 3p": {"electrons_per_atom": 5.3, "centre_eV": -2.07, "lower_mark_eV": -5.3, "upper_mark_eV": -0.7}}, "shares_within_0.3_eV_of_the_valence_band_top_percent": {"O 2p": 35, "Cl 3p": 31, "Pb 6s": 15, "C 2p": 9, "N 2p": 4, "Pb 6p": 3, "H 1s": 1, "the rest": 3}, "shares_within_0.3_eV_of_the_conduction_band_bottom_percent": {"C 2p": 71, "N 2p": 24, "Pb 6p": 1, "the rest": 4}, "shares_of_the_highest_filled_state_percent": {"Cl 3p": 36, "O 2p": 29, "Pb 6s": 17, "C 2p": 7, "N 2p": 4, "Pb 6p": 3, "H 1s": 1, "the rest": 3}, "shares_of_the_lowest_empty_state_percent": {"C 2p": 71, "N 2p": 23, "Pb 6p": 2, "the rest": 4}}, "structure": {"cell": {"a": 8.143, "b": 9.481, "c": 10.772, "alpha": 96.2, "beta": 90.82, "gamma": 93.34}, "sites": [["N", "2i", 0.0831, 0.2263, 0.3364], ["N", "2i", 0.2801, 0.1698, 0.5304], ["H", "2i", 0.0235, 0.63, 0.7643], ["H", "2i", 0.0605, 0.8701, 0.272], ["H", "2i", 0.1051, 0.0702, 0.9058], ["H", "2i", 0.1496, 0.8135, 0.9263], ["H", "2i", 0.1373, 0.4594, 0.0411], ["H", "2i", 0.1663, 0.8306, 0.4247], ["H", "2i", 0.2346, 0.6647, 0.1917], ["H", "2i", 0.259, 0.4285, 0.8305], ["H", "2i", 0.3441, 0.7874, 0.602], ["H", "2i", 0.4532, 0.8362, 0.1295], ["H", "2i", 0.4262, 0.2396, 0.684], ["H", "2i", 0.4764, 0.992, 0.7363], ["Pb", "2i", 0.2501, 0.4168, 0.4774], ["C", "2i", 0.0069, 0.7422, 0.7603], ["C", "2i", 0.0423, 0.9803, 0.2613], ["C", "2i", 0.0515, 0.9863, 0.8385], ["C", "2i", 0.0769, 0.8448, 0.8501], ["C", "2i", 0.1086, 0.0896, 0.3482], ["C", "2i", 0.2083, 0.0592, 0.4566], ["C", "2i", 0.2318, 0.5354, 1.015], ["C", "2i", 0.2274, 0.9199, 0.4817], ["C", "2i", 0.2862, 0.6506, 0.0993], ["C", "2i", 0.3004, 0.5172, 0.8977], ["C", "2i", 0.3246, 0.8948, 0.5824], ["C", "2i", 0.3722, 0.1454, 0.6287], ["C", "2i", 0.4085, 0.7462, 0.0653], ["C", "2i", 0.3989, 0.0093, 0.6574], ["C", "2i", 0.4233, 0.6124, 0.8604], ["C", "2i", 0.4766, 0.7273, 0.9475], ["C", "2i", 0.5127, 0.4158, 0.2697], ["O", "2i", 0.4344, 0.3155, 0.3157], ["O", "2i", 0.4573, 0.462, 0.6727], ["Cl", "2i", 0.0132, 0.6086, 0.3505], ["Cl", "2i", 0.3646, 0.1496, 0.0802]], "relaxed_in": "r²SCAN+rVV10", "starting_structure": "a measured one from the Crystallography Open Database"}, "ground_state": {"method": "r²SCAN+rVV10", "program": "our DFT code", "energy_above_hull_meV_per_atom": 235, "magnetic_order": "none"}, "notes_on_the_results": {"notes": ["What a shell has below the lowest energy that is counted, as in the 2s bands of N, O and F, is left out, so its count can be short. That limit may run through a band here, so the marks and centres of N 2p and H 1s may depend on it."]}, "run_times": {"this_property": ["Our DFT code, r²SCAN+rVV10 single point with density of states (72 atoms, 3×3×3 k-mesh, 252-point k-mesh for the density of states): 3.9 min on 16 vCPUs (AMD EPYC)."]}}